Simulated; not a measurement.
{"formula": "C7H5BrN2", "space_group": "P2_1/c", "property": "effective masses", "method": {"name": "r²SCAN+rVV10 without spin–orbit coupling or phonons, as the bare bands' conductivity masses, averaged over each edge's carriers at 300 K", "program": "The DFT code and BoltzTraP2 26.3.1"}, "notes": ["A carrier's mass is the harmonic mean over directions.", "The distance to the next band is the least at one k-point, among the states within 0.1 eV of the edge.", "Coordinates of k are in the reciprocal axes of the conventional cell.", "The remaining notes are on the crystal's structure and ground state.", "In a crystal of molecules, the gap in r²SCAN+rVV10 was typically 35 to 45% narrower than by G₀W₀ in our tests."], "values": {"electron_mass_mₑ": 4.2, "electron_masses_by_direction_mₑ": {"at 23° from [10−1]": 3.0, "at 2° from [101]": 4.3, "along b": 7.0}, "electron_density_of_states_mass_mₑ": 5.4, "effective_density_of_conduction_states_at_300_K_per_cm3": 3.1e+20, "conduction_bottom_at": "near k = (0.36, 0, 0.38)", "distance_to_the_next_conduction_band_eV": 0.0, "hole_mass_mₑ": 8.9, "hole_masses_by_direction_mₑ": {"at 5° from c": 5.8, "at 5° from the normal to the bc plane": 12, "along b": 12}, "hole_density_of_states_mass_mₑ": 8.9, "effective_density_of_valence_states_at_300_K_per_cm3": 6.7e+20, "valence_top_at": "near k = (0.18, 0, 0.46)", "distance_to_the_next_valence_band_eV": 0.0}, "structure": {"cell": {"a": 8.861, "b": 13.166, "c": 5.741, "beta": 103.55}, "sites": [["C", "4e", 0.0492, 0.0943, 0.296], ["C", "4e", 0.0538, 0.1435, 0.5188], ["C", "4e", 0.1028, 0.6558, 0.9645], ["C", "4e", 0.1931, 0.6136, 0.1686], ["C", "4e", 0.1996, 0.1627, 0.6669], ["C", "4e", 0.3101, 0.0888, 0.3553], ["C", "4e", 0.3264, 0.1341, 0.5802], ["H", "4e", 0.1389, 0.5314, 0.4622], ["H", "4e", 0.1434, 0.6902, 0.8197], ["H", "4e", 0.2135, 0.1965, 0.8425], ["H", "4e", 0.3177, 0.6063, 0.2219], ["H", "4e", 0.4114, 0.0677, 0.2908], ["N", "4e", 0.1025, 0.5778, 0.315], ["N", "4e", 0.1717, 0.0677, 0.213], ["Br", "4e", 0.4704, 0.655, 0.7261]], "relaxed_in": "r²SCAN+rVV10", "starting_structure": "a measured one from the Crystallography Open Database"}, "ground_state": {"method": "r²SCAN+rVV10", "program": "dft", "energy_above_hull_meV_per_atom": 296, "magnetic_order": "none"}, "notes_on_the_results": {"on_the_method": {"known_error": "We have no test on crystals of molecules or on bands as narrow as its electrons' and holes', whose masses depend strongly on the functional, and whose real carriers often hop as small polarons."}}, "run_times": {"this_property": ["r²SCAN+rVV10 single point with band energies, 7 runs (60 atoms, 20 k-points): from 12 s (bands at 2 k-points) to 97 s (bands at 320 k-points) on 16 vCPUs (Intel Xeon), summing to 5.8 min.", "BoltzTraP2, band interpolation and Boltzmann transport (60 atoms, 12 bands, 315 irreducible k-points): 15 s on 4 vCPUs (AMD EPYC).", "Together these used 94 vCPU-minutes."]}}